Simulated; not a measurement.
{"reaction": "Nb(NtBu)F3 → Nb(NtBu)F2 + F", "what": "Loss of F from (tert-butylimido)trifluoroniobium as a radical, in the gas", "ligands": {"NtBu": "tert-butylimido"}, "about": "Each species is calculated as one uncharged molecule in vacuum, in its lowest form found, whatever its form in a real solid, liquid or vapour. Molecules are chosen to fill series, and some have never been made.", "series": ["Loss of F from M(NtBu)F3 as a radical, in the gas", "Loss of X from Nb(NtBu)X3 as a radical, in the gas"], "method": {"program": "The DFT code, in Gaussian basis sets, with all electrons and scalar relativity (X2C).", "structures": "Shapes, conformers and spins were searched with the learned potential OrbMol-v2. The lowest few of each spin were then relaxed in PBE0-D3(BJ), which also gave the harmonic vibrations. That used x2c-TZVPPall on C and H, and the energies' basis on other atoms.", "energies": "Single points on those structures, each with a search for lower electronic states, in x2c-TZVPPall (quadruple zeta from K on) with added diffuse functions, and with no counterpoise correction. Open shells are unrestricted, and so is a singlet where that lowers it. Each species has the spin that is lowest in ωB97M-V, which is the main method. ωB97M(2) is a double hybrid. Its second-order term can fail badly for a partly filled d shell, above all in the first row.", "CCSD(T)": "On restricted Hartree–Fock orbitals, in x2c-TZVPPall, plus MP2's change on going to x2c-QZVPPall with added diffuse functions. Hf to Hg instead have cc-pwCVTZ-PP and cc-pwCVQZ-PP, with core potentials. The valence is correlated, with any shells just under it, and the rest is frozen. It isn't extrapolated to a complete basis.", "thermal_terms": "An ideal gas at 1 bar, of rigid rotors with PBE0-D3(BJ)'s unscaled harmonic vibrations. The entropy of modes under about 100 cm⁻¹ is damped by Grimme's formula. Only one conformer counts, so entropies and free energies of floppy molecules are rough. All the methods share these terms, and the spin–orbit shift.", "charges_and_bond_orders": "Intrinsic charges and spin populations come from the DFT code's own form of intrinsic atomic orbitals, and bond orders are Wiberg–Mayer indices in similar orbitals.", "spin_orbit_coupling": "Its shift is that of self-consistent two-component PBE0, in a triple-zeta basis with spin–orbit core potentials on heavy atoms. A light degenerate radical has its first-order lowering instead, and a free F, Cl or Br atom has its hydride's shift plus that lowering (an atom's from the DFT code's built-in PBE atom)."}, "check_against_measurements": "This reaction counts as unchecked, as the check had too few cases like it. On 30 measured transition metals' bond enthalpies (nearly all to F, Cl or methyl, and none of them to Zr or Hf), ωB97M-V is off by a mean of 18 kJ/mol (4.8%), and passes the marks that were set beforehand.", "check_of_the_search": "Of 139 random reactions that were searched again, with 2.5 times the effort and other random starts, 0 of 263 species and 2 of 32 saddles came out over 4 kJ/mol lower. The largest fall in a barrier was 41 kJ/mol (13%). The reaction enthalpies moved by a mean of 0.1 kJ/mol (0.04%). That leaves out 1 whose repeat hadn't ended.", "products_less_reactants": {"enthalpy_at_298_K_kJ_per_mol": {"ωB97M-V": 596.7, "PBE0-D3(BJ)": 589.1, "r²SCAN-D4": 606.1, "ωB97M(2)": 596.9, "CCSD(T)": 593.5}, "agreement": "The 5 values agree on its sign. They span 17 kJ/mol, or 3% of ωB97M-V's.", "its_parts_kJ_per_mol": {"ωB97M-V electronic energy": 602.7, "spin–orbit shift": -1.8, "PBE0-D3(BJ) zero-point energy": -7.9, "heating to 298 K": 3.8}, "PBE0-D3(BJ)_entropy_at_298_K_J_per_mol_K": 162, "ωB97M-V_Gibbs_energy_at_1_bar_kJ_per_mol": {"298 K": 548, "500 K": 516, "700 K": 483}, "D3(BJ)_dispersion's_part_of_PBE0's_value_kJ_per_mol": 2.9}, "the_broken_bond_in_PBE0-D3(BJ)": {"ligand": "F", "distances_Å": {"Nb–F": 1.874}, "bond_order": 0.76, "relaxed_force_constant_N_per_m": 411, "ligand's_intrinsic_charge_e": -0.51, "ligand's_Bader_charge_e": -0.68, "electronic_energy_to_part_the_unrelaxed_fragments_kJ_per_mol": 616, "their_relaxation_afterwards_kJ_per_mol": {"the rest": -21, "the ligand": 0}}, "ceilings_on_the_rate": {"method": "A rough ceiling, as no path was searched: the equilibrium constant, times the rate at which the two products would rejoin if every collision of hard spheres 5 Å across did so, and at most kT/h. A barrier to rejoining, a change of spin or the need to line up makes the real rate lower, perhaps by powers of ten. It's the forward rate alone, in the high-pressure limit, so a small molecule at a reactor's pressure can be far slower, and a surface far faster. The rates aren't checked against measurements, and an error of 10 kJ/mol changes one 8-fold at 300 °C. The methods share their entropies, whose error can be tenfold too, and isn't in the spread.", "200 °C": {"log10_of_the_rate_per_s": {"ωB97M-V": -47.5, "PBE0-D3(BJ)": -46.6, "r²SCAN-D4": -48.5, "ωB97M(2)": -47.5, "CCSD(T)": -47.1}, "spread_across_methods_in_powers_of_ten": 1.9, "in_ωB97M-V": {"set_by": "the products' parting", "ΔH_kJ_per_mol": 597, "log10_of_the_prefactor_of_exp(−ΔH/RT)_per_s": 18.5}}, "300 °C": {"log10_of_the_rate_per_s": {"ωB97M-V": -36.0, "PBE0-D3(BJ)": -35.3, "r²SCAN-D4": -36.9, "ωB97M(2)": -36.0, "CCSD(T)": -35.7}, "spread_across_methods_in_powers_of_ten": 1.5, "in_ωB97M-V": {"set_by": "the products' parting", "ΔH_kJ_per_mol": 597, "log10_of_the_prefactor_of_exp(−ΔH/RT)_per_s": 18.4}}, "400 °C": {"log10_of_the_rate_per_s": {"ωB97M-V": -28.0, "PBE0-D3(BJ)": -27.4, "r²SCAN-D4": -28.7, "ωB97M(2)": -28.0, "CCSD(T)": -27.7}, "spread_across_methods_in_powers_of_ten": 1.3, "in_ωB97M-V": {"set_by": "the products' parting", "ΔH_kJ_per_mol": 597, "log10_of_the_prefactor_of_exp(−ΔH/RT)_per_s": 18.4}}}, "species": [{"species": "Nb(NtBu)F3", "name": "(tert-butylimido)trifluoroniobium", "formula": "C4H9F3NNb", "spin": "singlet", "starts_relaxed": {"by the learned potential": 24, "by DFT, until clearly higher": 2}, "in_PBE0-D3(BJ)": {"bonds_to_the_centre": [{"ligand": "NtBu", "count": 1, "distances_Å": {"Nb–N": 1.725}, "bond_order": 2.15, "relaxed_force_constant_N_per_m": 784, "ligand's_intrinsic_charge_e": -0.28}, {"ligand": "F", "count": 3, "distances_Å": {"Nb–F": 1.874}, "bond_order": 0.76, "relaxed_force_constant_N_per_m": 411, "ligand's_intrinsic_charge_e": -0.51}], "angles_degrees": {"F–Nb–F": [112], "F–Nb–N": [107]}, "centre's_charge_e": {"intrinsic": 1.79, "Bader": 2.7}, "dipole_moment_D": 2.22, "highest_filled_level_eV": -8.04, "orbital_gap_eV": 6.7, "zero_point_energy_kJ_per_mol": 349.4, "entropy_at_298_K_J_per_mol_K": 445, "strongest_harmonic_infrared_bands_[cm⁻¹,km/mol]": [[663, 163], [687, 357], [1327, 307], [3137, 54], [3140, 58]], "atoms_Å": "Nb 0.000 0.000 0.000; C 0.751 3.846 -0.237; C -0.463 3.050 -0.708; C -1.724 3.527 0.007; C -0.629 3.175 -2.221; N -0.252 1.663 -0.386; H 0.617 4.905 -0.467; H 0.885 3.740 0.840; H 1.657 3.496 -0.734; H -2.589 2.944 -0.309; H -1.910 4.578 -0.223; H -1.614 3.423 1.088; H 0.262 2.813 -2.735; H -1.485 2.593 -2.562; H -0.787 4.220 -2.496; F 0.095 -0.929 -1.625; F -1.464 -0.548 1.033; F 1.608 -0.099 0.956"}}, {"species": "Nb(NtBu)F2", "name": "(tert-butylimido)difluoroniobium", "formula": "C4H9F2NNb", "spin": "doublet", "⟨S²⟩_in_ωB97M-V": 0.755, "starts_relaxed": {"by the learned potential": 32, "by DFT, until clearly higher": 1}, "in_PBE0-D3(BJ)": {"bonds_to_the_centre": [{"ligand": "NtBu", "count": 1, "distances_Å": {"Nb–N": 1.735}, "bond_order": 2.17, "relaxed_force_constant_N_per_m": 728, "ligand's_intrinsic_charge_e": -0.31}, {"ligand": "F", "count": 2, "distances_Å": {"Nb–F": 1.889}, "bond_order": 0.74, "relaxed_force_constant_N_per_m": 377, "ligand's_intrinsic_charge_e": -0.53}], "angles_degrees": {"F–Nb–F": [130], "F–Nb–N": [113]}, "centre's_charge_e": {"intrinsic": 1.36, "Bader": 2.15}, "centre's_intrinsic_spin_population": 1.09, "dipole_moment_D": 1.61, "highest_filled_level_eV": -6.17, "orbital_gap_eV": 3.84, "zero_point_energy_kJ_per_mol": 341.5, "entropy_at_298_K_J_per_mol_K": 449, "strongest_harmonic_infrared_bands_[cm⁻¹,km/mol]": [[633, 138], [679, 192], [1312, 267], [3050, 60], [3138, 60]], "atoms_Å": "Nb 0.000 0.000 0.000; C 0.718 3.894 -0.145; C -0.478 3.073 -0.622; C -1.737 3.484 0.139; C -0.682 3.254 -2.124; N -0.213 1.688 -0.341; H 0.550 4.954 -0.345; H 0.870 3.760 0.927; H 1.625 3.583 -0.665; H -2.590 2.885 -0.181; H -1.964 4.535 -0.048; H -1.598 3.343 1.212; H 0.209 2.943 -2.670; H -1.523 2.651 -2.470; H -0.886 4.301 -2.359; F -0.306 -1.098 -1.506; F -0.113 -0.394 1.844"}}, {"species": "F", "name": "fluorine atom", "formula": "F", "smiles": "[F]", "spin": "doublet", "⟨S²⟩_in_ωB97M-V": 0.752}], "run_times": ["search over shapes, conformers and spins, with the learned potential OrbMol-v2, 2 runs (17 to 18 atoms): 56 to 78 s each on 4 vCPUs (AMD EPYC).", "PBE0-D3(BJ) relaxations and vibrations, in the DFT code, 2 runs (17 to 18 atoms): 314 to 342 s each on 8 vCPUs (AMD EPYC).", "single points in four functionals, with PBE0's charges and bond orders, in the DFT code, 2 runs (17 to 18 atoms): 111 to 161 s each on 8 vCPUs (AMD EPYC).", "PBE0-D3(BJ) relaxations and vibrations, in the DFT code (1 atoms): 4 s on 4 vCPUs (AMD EPYC).", "single points in four functionals, with PBE0's charges and bond orders, in the DFT code (1 atoms): 3 s on 4 vCPUs (AMD EPYC).", "PBE0 single points without and with spin–orbit coupling, in the DFT code, 2 runs (17 to 18 atoms): 26 to 79 s each on 8 vCPUs (AMD EPYC).", "CCSD(T) in a triple-zeta basis, and MP2 in a quadruple-zeta one, in the DFT code (18 atoms): 625 s on 16 vCPUs (AMD EPYC).", "CCSD(T) in a triple-zeta basis, and MP2 in a quadruple-zeta one, in the DFT code, in which at least one calculation stopped for want of memory (17 atoms): 310 s on 16 vCPUs (AMD EPYC).", "CCSD(T) in a triple-zeta basis, and MP2 in a quadruple-zeta one, in the DFT code (17 atoms): 1,368 s on 32 vCPUs (AMD EPYC).", "PBE0 single points without and with spin–orbit coupling, in the DFT code (2 atoms): 3 s on 4 vCPUs (AMD EPYC).", "CCSD(T) in a triple-zeta basis, and MP2 in a quadruple-zeta one, in the DFT code (1 atoms): 4 s on 4 vCPUs (AMD EPYC).", "PBE0-D3(BJ) single points of the two unrelaxed fragments, in the DFT code (17 atoms): 23 s on 4 vCPUs (AMD EPYC)."]}